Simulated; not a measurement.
{"formula": "Cs3KNa2I6", "space_group": "C2/m", "property": "electric field gradients and quadrupole couplings", "method": {"name": "r²SCAN+rVV10", "program": "dft", "known_error": "In our tests on 74 crystals, 83 quadrupole couplings of various elements lay typically 10% from the measured ones, and within 25% four times in five, though small ones can be far off."}, "notes": ["The gradients are for atoms at rest. Vzz is the tensor's principal value of largest size. A coupling is the size of eQVzz/h, for the isotope's tabulated quadrupole moment Q (Stone, IAEA, INDC(NDS)-0833, 2021). A site's number counts its element's sites in the structure's order.", "Spin–orbit coupling is left out, which can move the gradients at and beside I. In our tests it moved some heavy elements' by next to nothing, and Bi's in Bi₂Se₃ by over half.", "The remaining notes are on the crystal's structure and ground state.", "The gap of a halide in r²SCAN+rVV10 is typically 25 to 35% too narrow, by our tests.", "With spin–orbit coupling a gap in r²SCAN+rVV10 is usually too narrow, so it needn't be nearer the real one than the gap without."], "structure": {"cell": {"a": 22.169, "b": 4.967, "c": 10.248, "beta": 105.82}, "sites": [["Cs", "2a", 0, 0, 0], ["Cs", "4i", 0.3371, 0, 0.6684], ["K", "2c", 0, 0, 0.5], ["Na", "4i", 0.3294, 0, 0.1613], ["I", "4i", 0.1636, 0, 0.6154], ["I", "4i", 0.1769, 0, 0.0583], ["I", "4i", 0.4842, 0, 0.2588]], "relaxed_in": "r²SCAN+rVV10", "starting_structure": "a calculated one from the Alexandria database"}, "values": {"sites": {"Cs1": {"Vzz_1e21_V_per_m2": -6.12, "asymmetry": 0.57, "isotope": "133Cs", "quadrupole_coupling_size_MHz": 0.507, "highest_NQR_line_MHz": 0.105}, "Cs2": {"Vzz_1e21_V_per_m2": -4.85, "asymmetry": 0.3, "isotope": "133Cs", "quadrupole_coupling_size_MHz": 0.403, "highest_NQR_line_MHz": 0.085}, "K": {"Vzz_1e21_V_per_m2": 0.77, "asymmetry": 0.45, "isotope": "39K", "quadrupole_coupling_size_MHz": 1.12, "highest_NQR_line_MHz": 0.578}, "Na": {"Vzz_1e21_V_per_m2": 0.187, "asymmetry": 0.47, "isotope": "23Na", "quadrupole_coupling_size_MHz": 0.469, "highest_NQR_line_MHz": 0.243}, "I1": {"Vzz_1e21_V_per_m2": -3.36, "asymmetry": 0.41, "Vzz_axis": "towards a neighbouring Cs", "isotope": "127I", "quadrupole_coupling_size_MHz": 55.9, "highest_NQR_line_MHz": 16.3}, "I2": {"Vzz_1e21_V_per_m2": 0.77, "asymmetry": 0.74, "Vzz_axis": "along b", "isotope": "127I", "quadrupole_coupling_size_MHz": 12.8, "highest_NQR_line_MHz": 3.54}, "I3": {"Vzz_1e21_V_per_m2": 3.84, "asymmetry": 0.29, "Vzz_axis": "towards a neighbouring Na", "isotope": "127I", "quadrupole_coupling_size_MHz": 63.9, "highest_NQR_line_MHz": 18.9}}}, "ground_state": {"method": "r²SCAN+rVV10", "program": "dft", "energy_above_hull_meV_per_atom": 49, "magnetic_order": "none"}, "notes_on_the_results": {"notes": ["By Löwdin's projections, I1's p orbital along the axis of Vzz holds 1.85 electrons, and the two across it 1.85 each on average; I2's p orbital along the axis of Vzz holds 1.85 electrons, and the two across it 1.85 each on average; I3's p orbital along the axis of Vzz holds 1.84 electrons, and the two across it 1.85 each on average. These counts move charge from anions to cations, so they compare only between sites with like neighbours, and to about 0.03 electron. In our tests an imbalance of under 0.2 electron followed the gradient poorly."]}, "run_times": {"this_property": ["r²SCAN+rVV10 single point with electric field gradients (12 atoms, 80 k-points): 34 s on 16 vCPUs (Intel Xeon).", "r²SCAN+rVV10 single point (12 atoms, 80 k-points): 62 s on 16 vCPUs (Intel Xeon).", "Together these used 26 vCPU-minutes."]}}